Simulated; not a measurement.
{"formula": "CoCu2Al7", "space_group": "P4/mnc", "property": "dilute substitutional solute", "of": {"solute": "Ru"}, "method": {"name": "r²SCAN supercell, relaxed in a fixed cell and corrected for its strain", "program": "dft", "known_error": "In pure non-magnetic metals, plain r²SCAN missed 22 measured heats of solution by 0.13 eV on average and up to 0.5, 32 changes of volume by 0.6 Å³ and up to 3.8, with transition metals' the worst, and 18 bindings with a vacancy by 0.07 eV and up to 0.2, and all three heats at saturation were 0.3 to 0.7 eV too high; no compound was checked."}, "notes": ["One atom of Ru took the place of one of Co or Cu or Al in a supercell of 80 atoms that repeats every 8.8 Å, and the atoms were relaxed in the fixed cell. Each of five unlike sites was calculated.", "An element's sites are numbered in the order in which the structure lists them.", "The remaining notes are on the crystal's structure and ground state.", "r²SCAN puts the magnetic metals Cr, Fe and Co too low in energy beside many of their compounds, so one that has been made can seem unstable, most of all where that element is among its competing phases."], "structure": {"cell": {"a": 6.254, "c": 14.605}, "sites": [["Co", "4e", 0, 0, 0.2018], ["Cu", "8h", 0.2282, 0.409, 0], ["Al", "4e", 0, 0, 0.3683], ["Al", "8g", 0.3442, 0.8442, 0.25], ["Al", "16i", 0.0867, 0.7042, 0.0999]], "relaxed_in": "r²SCAN", "starting_structure": "a calculated one from the Materials Project"}, "values": {"replaces": "Co", "heat_of_solution_from_its_element_eV": -2.16, "chemical_potential_of_the_replaced_atom_for_that_heat_from_its_element_eV": -1.28, "heat_of_solution_at_saturation_eV": 0.06, "change_of_volume_Å3_per_solute_atom": 7.8}, "ground_state": {"method": "r²SCAN", "program": "dft", "energy_above_hull_meV_per_atom": 10, "magnetic_order": "none"}, "notes_on_the_results": {"notes": ["Its heat of solution on Co is −2.16 eV, counted from hcp Ru (space group P6_3/mmc), so dissolving it gives off heat. That is for the growth of the host that favours the solute most, with a chemical potential, counted from the element at 0 K, of −1.28 eV for Co, in equilibrium with solid CoAl₃ (structure by analogy) and solid Co₂Al₉ from the Materials Project. The heat would be −1.90 eV on Cu, −0.67 eV on Al1, −0.45 eV on Al3 and 0.26 eV on Al2, in the growth that favours each. So those differences needn't be site preferences. The Ru prefers the site of Co to that of Cu by 0.26 eV where the host is grown poorest in Co or Cu, and the site of Co to that of Cu by 0.25 eV where it is poorest in Al. At saturation the heat on Co is 0.06 eV, with chemical potentials, counted from the elements at 0 K, of −2.18 eV for Ru and −1.24 eV for Co, in equilibrium with solid CoAl₃ (structure by analogy), solid Co₂Al₅ from the Materials Project and solid Ru₄Al₁₃. That heat depends on how stable solid CoAl₃ really is, for which only a predicted structure was used. The higher the heat at saturation, the less dissolves.", "With the Ru on Co, relaxing moves the nearest atoms: 9 Al by 0.05 Å outwards on average. The Ru stays on the site, and as nearest neighbours has 9 Al at 2.48 to 2.53 Å. By the cell's stress and the host's bulk modulus, each atom of Ru would swell the crystal by 7.8 Å³, or 54% of a mean atom's volume. For the fixed cell's strain, 0.01 eV has been taken off its energy there. The Ru has next to no moment.", "On Cu the Ru would change the volume by +2.7 Å³, and has 8 Al at 2.46 to 2.63 Å and 3 Cu at 2.63 to 2.93 Å. On Al1 it would change the volume by −1.2 Å³, and has 1 Co at 2.66 Å, 8 Al at 2.69 to 2.72 Å and 4 Cu at 2.72 Å. On Al3 it would change the volume by −0.5 Å³, and has 8 Al at 2.53 to 2.76 Å, 3 Cu at 2.58 to 2.75 Å and 1 Co at 2.74 Å. On Al2 it would change the volume by −2.5 Å³, and has 9 Al at 2.48 to 2.92 Å and 2 Co at 2.72 Å.", "No site between the atoms was calculated. Each cell was relaxed again after the Ru had been pushed 0.3 Å off its place, so that no symmetry could hold it. That gained no more than 0.02 eV. A lower form may still have been missed. Zero-point motion and the entropy of vibrations are left out."]}, "run_times": {"this_property": ["Choice of a supercell: 3 s on 16 vCPUs (AMD EPYC).", "r²SCAN single point, 13 runs: from 25 s (40 atoms, 256 k-points) to 4.5 min (80 atoms, 128 k-points) on 16 vCPUs, summing to 21 min.", "r²SCAN relaxation in a fixed cell, 15 runs (80 atoms, 18 k-points): from 35 s (4 steps) to 85 s (6 steps) on 16 vCPUs, summing to 16 min.", "Together these used 9.9 vCPU-hours.", "Its runs, timed or not, include those on the perfect crystal, but not any shared ones behind its elements' energies and its competing phases."]}}